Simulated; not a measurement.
{"formula": "Li2ZrS3", "space_group": "C2/m", "property": "band gap", "method": {"name": "HSE06, without phonons or spin–orbit coupling, but for the values that name the coupling", "program": "dft", "known_error": "In our tests on 150 semiconductors to which it gave 1 to 4 eV, HSE06 missed the measured gap by 0.3 eV on average, and was up to about 1 eV too narrow in ionic ones."}, "notes": ["Coordinates of k are in the reciprocal axes of the conventional cell."], "values": {"band_gap_eV": 2.32, "gap_type": "indirect", "valence_top_at": "Γ", "conduction_bottom_at": "zone-boundary point k = (0, 1, 0)", "least_direct_gap_eV": 2.36, "least_direct_gap_at": "zone-boundary point k = (0, 1, 0)", "band_gap_with_spin_orbit_eV": 2.29}, "structure": {"cell": {"a": 6.421, "b": 11.113, "c": 6.435, "beta": 109.55}, "sites": [["Li", "2a", 0, 0, 0], ["Li", "2d", 0, 0.5, 0.5], ["Li", "4g", 0, 0.3335, 0], ["Zr", "4h", 0, 0.167, 0.5], ["S", "4i", 0.2352, 0, 0.7443], ["S", "8j", 0.2466, 0.1726, 0.2588]], "relaxed_in": "r²SCAN", "starting_structure": "a calculated one, made by putting other elements into a structure from the Materials Project or the Crystallography Open Database and relaxing it with the learned potential PET-OMat"}, "ground_state": {"method": "r²SCAN", "program": "dft", "energy_above_hull_meV_per_atom": 0, "band_gap_eV": 1.8, "magnetic_order": "none"}, "notes_on_the_results": {"notes": ["The gap with spin–orbit coupling is HSE06's, less the 0.03 eV that the coupling takes from the gap in r²SCAN on this structure."]}, "run_times": {"this_property": ["HSE06 single point with band energies (12 atoms, 36 k-points, bands at 4 k-points): 11 s on 16 vCPUs (Intel Xeon).", "r²SCAN+SOC single point with band energies (12 atoms, 36 k-points, with a search for the band edges over many further k-points): 7 s on 16 vCPUs (Intel Xeon).", "Together these used 4.8 vCPU-minutes.", "Of these, the runs added for a study of the band edges with spin–orbit coupling (methods run: r²SCAN+SOC) used 1.9 vCPU-minutes.", "A calculation may also rest on runs that weren't added for it."]}}